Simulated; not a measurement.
{"material": "amorphous SiO₂/largely crystalline HfO₂ with an oxide layer of 50% Ca and 50% U", "family": "dipole layers between amorphous silica and largely crystalline hafnia", "design": {"dopant": "U", "codopant": "Ca", "share": 50}, "added_cations_1e14_per_cm2": {"Ca": 3.63, "U": 3.63}, "method": "Learned potentials made this structure. NEP89 quenched the two films, and PET-MAD relaxed them, and then, with every mass set to 25 u, melted the middle of the stack at 5000 K, held it at 3200 K for 4.5 ps, cooled it to 1400 K in 9 ps and then to 100 K, and relaxed it. r²SCAN at 500 eV (PAW, Γ point, dipole correction) then relaxed it for up to 12 steps, towards 0.12 eV/Å. Atoms tagged 0 stayed where the potentials put them, and those tagged 2 moved as one body. The undoped stacks' and crystalline oxides' values were calculated beforehand in the DFT code, with the same PAW files. A threshold shift is the vacuum step of a blank, which is the same stack with a layer of HfO₂, less this stack's.", "check_against_measurements": "This method missed its check: for six elements, differences between mean shifts were 0.32 V off, where 0.25 was allowed and predicting no change gives 0.44. That supports a large change's direction, and not its size. The other quantities are unchecked. No measured shift was compared for Ca. No measured shift was compared for U.", "limits": "There is no silicon channel, gate metal or fixed charge, and the layer was put at the interface by hand. The potentials have no explicit long-range electrostatics. PET-MAD's energies favour large dipoles more than r²SCAN's do, so it probably exaggerates differences between layers. The slab's free faces can set its gap. The melt's height is fixed by an assumed volume for each oxide, which the added thickness mostly repeats.", "note": "This is one small glass. Its step scatters from glass to glass by 0.6 to 1.2 V, depending on the layer, so only the mean of many is a prediction. A state's shares are as the DFT code divides it among the atoms, and another division would give other shares.", "zero_of_the_shifts": "The blank only adds HfO₂ to HfO₂, which should shift nothing, yet its vacuum step lies 0.26 ± 0.05 V from that of the stack with no layer, for an unknown cause. So the zero of these shifts is unsure by about that much, and those from the blank were mostly more negative than the measured ones.", "threshold_shift_of_all_cells_V": {"mean": -0.321, "standard_error": 0.074, "cells": 124, "mean_from_the_stack_with_no_layer": -0.041}, "r2SCAN": {"vacuum_step_hafnia_less_silica_eV": -1.133, "slab_gap_eV": 1.713, "highest_filled_state_shares": {"Si": 0.04, "O": 0.93, "Hf": 0.0, "Ca": 0.03, "U": 0.0}, "lowest_empty_state_shares": {"Si": 0.0, "O": 0.09, "Hf": 0.0, "Ca": 0.0, "U": 0.9}, "threshold_shift_V": -1.009, "largest_force_left_eV_per_angstrom": 0.14, "dopants": {"Ca": {"effective_coordination_number": 5.0, "oxygen_bond_angstrom": 2.333, "share_of_its_oxygens_on_Si": 0.57, "share_of_its_oxygens_on_Hf": 0.7}, "U": {"effective_coordination_number": 3.84, "oxygen_bond_angstrom": 1.941, "share_of_its_oxygens_on_Si": 0.06, "share_of_its_oxygens_on_Hf": 0.62}}, "Si_O_Si_bridges": 40, "oxygens_on_one_Si": 16, "O_O_bonds": 0}, "structure_from_the_learned_potentials": {"cell_angstrom": [10.5, 10.5, 30.0], "elements": "Si Si O O O Si O Si Si O O Si O O Si O O O O O O Si O O Si Si Si Si O O O Si O O O O Si O Si O O O O O Si O O O Si O O Si O Si O O Si O O O Si O Si O O O O O Si O Si O Hf O Hf O O O O O O O O O Hf Hf Hf Hf O O O O O O O Hf Hf Hf O O O O O Hf Hf O O O O Hf O Hf O O O Hf O Hf Hf O Hf O O Hf O O O O Hf Hf Hf O Hf O O O O O Hf O Hf O O O O O Ca U O O U O O O O O O O Ca O O O Ca O O Ca U U", "tags": "110100111011100001001011010000100110001000000011011111000101111100111011111111111121212121222112112221222221222212122122121212212121112121111222111111111111111111111111", "positions_angstrom": [[10.272, 4.652, 12.634], [5.706, 7.493, 9.699], [6.332, 1.3, 5.39], [10.097, 2.186, 16.032], [5.314, 8.679, 8.598], [4.929, 1.329, 6.244], [4.718, 6.837, 12.7], [7.892, 4.008, 10.791], [2.292, 9.913, 13.731], [9.841, 3.925, 7.117], [8.109, 2.434, 11.144], [8.254, 1.19, 12.099], [9.822, 0.643, 12.283], [1.359, 10.039, 5.637], [8.41, 9.022, 7.584], [3.289, 8.158, 5.817], [5.456, 6.79, 6.614], [6.481, 4.578, 11.35], [3.045, 9.826, 7.83], [9.927, 9.384, 7.155], [4.419, 6.604, 10.164], [8.284, 3.799, 7.579], [2.532, 2.143, 10.618], [7.867, 1.516, 13.625], [10.483, 0.13, 6.282], [0.11, 9.79, 11.769], [7.74, 1.018, 6.165], [6.879, 6.454, 7.308], [4.402, 2.863, 6.324], [0.426, 1.409, 7.152], [6.942, 1.523, 16.375], [3.821, 6.833, 6.596], [3.861, 0.31, 5.554], [7.468, 10.446, 11.419], [9.003, 4.862, 11.608], [8.003, 7.577, 6.979], [0.567, 2.962, 7.544], [3.082, 6.84, 8.075], [1.512, 3.427, 10.413], [7.867, 2.301, 7.151], [8.279, 9.181, 9.176], [9.19, 0.723, 5.411], [6.716, 6.516, 8.927], [3.444, 5.372, 5.97], [4.472, 10.071, 8.603], [1.948, 3.514, 6.969], [7.321, 9.657, 14.808], [3.954, 10.483, 10.095], [2.856, 9.693, 6.2], [0.705, 3.565, 11.792], [7.541, 3.278, 18.886], [3.365, 5.729, 9.267], [6.636, 8.093, 10.896], [7.343, 8.054, 14.773], [8.104, 3.951, 9.171], [0.556, 2.949, 9.162], [3.469, 4.04, 6.919], [3.134, 8.754, 14.446], [7.447, 10.14, 6.946], [0.667, 8.855, 18.873], [1.72, 8.103, 17.832], [4.829, 10.231, 16.227], [10.245, 3.786, 15.618], [1.239, 10.228, 10.678], [3.98, 4.497, 8.424], [5.157, 0.792, 7.778], [2.221, 4.918, 10.114], [8.431, 7.49, 15.875], [2.67, 0.554, 10.925], [7.414, 4.981, 6.883], [7.95, 9.058, 10.744], [9.446, 8.739, 11.363], [7.867, 7.179, 20.296], [7.284, 5.705, 19.001], [10.151, 1.168, 17.864], [2.644, 2.728, 20.967], [8.177, 0.863, 18.494], [3.264, 6.506, 15.978], [4.894, 8.046, 18.186], [2.712, 9.227, 17.227], [5.941, 2.863, 20.919], [1.759, 1.407, 17.895], [2.473, 9.647, 24.601], [5.996, 7.899, 20.866], [2.471, 2.963, 23.076], [2.949, 0.683, 16.488], [5.97, 8.212, 23.081], [0.626, 6.7, 20.367], [4.221, 6.808, 22.595], [1.329, 4.267, 15.533], [9.472, 9.643, 24.606], [7.721, 9.33, 22.788], [2.47, 1.587, 24.548], [9.699, 8.281, 20.981], [9.121, 2.943, 20.88], [4.223, 0.298, 24.173], [9.445, 8.164, 17.434], [9.222, 4.581, 19.111], [2.472, 6.837, 24.551], [0.721, 9.33, 22.785], [0.724, 6.81, 22.594], [9.767, 3.909, 14.038], [0.721, 4.08, 22.783], [5.971, 2.964, 23.076], [7.722, 0.296, 24.174], [2.469, 4.395, 24.602], [7.72, 6.81, 22.595], [1.057, 4.834, 19.998], [4.22, 1.559, 22.592], [7.722, 5.547, 24.174], [0.724, 1.558, 22.59], [9.472, 2.963, 23.075], [9.254, 5.681, 20.82], [5.973, 4.392, 24.605], [9.875, 6.555, 18.656], [4.221, 5.547, 24.176], [7.723, 1.559, 22.591], [4.305, 8.162, 16.222], [0.722, 5.546, 24.173], [9.472, 6.834, 24.548], [0.941, 9.903, 20.641], [4.222, 4.081, 22.788], [2.289, 8.024, 20.995], [9.472, 8.213, 23.08], [9.806, 10.03, 16.749], [4.225, 9.333, 22.784], [9.472, 1.583, 24.544], [4.22, 2.529, 18.889], [2.473, 8.213, 23.078], [4.218, 1.398, 20.532], [0.722, 0.298, 24.172], [6.899, 4.521, 14.294], [4.182, 7.345, 19.994], [7.508, 7.234, 13.41], [5.971, 9.641, 24.61], [0.786, 7.624, 16.61], [9.472, 4.393, 24.603], [2.764, 0.06, 20.312], [5.636, 4.103, 19.059], [7.958, 8.495, 18.736], [1.917, 3.234, 19.196], [5.973, 1.581, 24.543], [7.722, 4.081, 22.786], [5.969, 6.832, 24.551], [0.864, 9.25, 13.144], [5.171, 1.184, 13.324], [7.307, 5.46, 16.455], [3.455, 4.379, 16.019], [1.793, 0.453, 14.89], [4.536, 5.473, 19.93], [5.96, 5.668, 13.194], [0.512, 5.998, 12.944], [4.004, 2.226, 15.825], [10.201, 0.683, 19.927], [6.072, 0.436, 20.061], [4.148, 4.54, 14.246], [10.46, 3.052, 18.594], [9.336, 4.61, 16.706], [1.478, 6.945, 14.537], [5.367, 4.51, 17.095], [5.959, 7.344, 15.393], [2.936, 0.214, 12.492], [6.412, 9.938, 18.039], [2.737, 4.39, 17.8], [2.381, 6.995, 18.78], [9.612, 0.421, 14.704], [7.786, 1.629, 20.298], [6.042, 1.243, 14.856]]}, "structure_after_r2SCAN": {"cell_angstrom": [10.5, 10.5, 30.0], "elements": "Si Si O O O Si O Si Si O O Si O O Si O O O O O O Si O O Si Si Si Si O O O Si O O O O Si O Si O O O O O Si O O O Si O O Si O Si O O Si O O O Si O Si O O O O O Si O Si O Hf O Hf O O O O O O O O O Hf Hf Hf Hf O O O O O O O Hf Hf Hf O O O O O Hf Hf O O O O Hf O Hf O O O Hf O Hf Hf O Hf O O Hf O O O O Hf Hf Hf O Hf O O O O O Hf O Hf O O O O O Ca U O O U O O O O O O O Ca O O O Ca O O Ca U U", "tags": "110100111011100001001011010000100110001000000011011111000101111100111011111111111121212121222112112221222221222212122122121212212121112121111222111111111111111111111111", "positions_angstrom": [[10.425, 4.716, 12.565], [5.72, 7.502, 9.691], [6.332, 1.3, 5.39], [10.426, 2.438, 16.011], [5.314, 8.679, 8.598], [4.929, 1.329, 6.244], [4.758, 7.158, 12.699], [7.952, 4.114, 10.787], [2.397, 10.088, 13.689], [9.841, 3.925, 7.117], [7.998, 2.548, 11.225], [8.301, 1.236, 12.045], [9.897, 0.758, 12.133], [1.359, 10.039, 5.637], [8.41, 9.022, 7.584], [3.289, 8.158, 5.817], [5.456, 6.79, 6.614], [6.626, 4.874, 11.341], [3.045, 9.826, 7.83], [9.927, 9.384, 7.155], [4.437, 6.609, 10.168], [8.284, 3.799, 7.579], [2.621, 2.198, 10.491], [7.995, 1.496, 13.605], [10.483, 0.13, 6.282], [0.187, 9.874, 11.711], [7.74, 1.018, 6.165], [6.879, 6.454, 7.308], [4.402, 2.863, 6.324], [0.426, 1.409, 7.152], [7.028, 2.153, 16.243], [3.821, 6.833, 6.596], [3.861, 0.31, 5.554], [7.526, 10.493, 11.357], [9.178, 4.885, 11.507], [8.003, 7.577, 6.979], [0.567, 2.962, 7.544], [3.082, 6.84, 8.075], [1.556, 3.447, 10.366], [7.867, 2.301, 7.151], [8.279, 9.181, 9.176], [9.19, 0.723, 5.411], [6.716, 6.516, 8.927], [3.444, 5.372, 5.97], [4.472, 10.071, 8.603], [1.948, 3.514, 6.969], [7.448, 9.946, 15.412], [4.014, 10.492, 10.097], [2.856, 9.693, 6.2], [0.84, 3.565, 11.797], [7.827, 3.512, 18.815], [3.378, 5.744, 9.26], [6.692, 8.063, 10.896], [7.526, 8.423, 14.887], [8.104, 3.951, 9.171], [0.556, 2.949, 9.162], [3.469, 4.04, 6.919], [3.26, 8.955, 14.414], [7.447, 10.14, 6.946], [0.906, 9.094, 18.792], [1.925, 8.29, 17.763], [4.964, 10.504, 16.309], [10.529, 4.019, 15.538], [1.33, 10.27, 10.625], [3.98, 4.497, 8.424], [5.157, 0.792, 7.778], [2.209, 4.955, 10.078], [8.676, 7.672, 15.786], [2.734, 0.627, 10.868], [7.414, 4.981, 6.883], [8.006, 9.072, 10.76], [9.539, 8.804, 11.322], [8.137, 7.417, 20.208], [7.53, 5.925, 18.94], [10.38, 1.39, 17.811], [2.897, 3.01, 20.871], [8.37, 1.117, 18.36], [3.502, 6.698, 15.877], [5.09, 8.264, 18.108], [2.887, 9.421, 17.135], [6.202, 3.137, 20.814], [1.991, 1.606, 17.901], [2.738, 9.923, 24.507], [6.252, 8.153, 20.759], [2.736, 3.239, 22.982], [3.087, 0.889, 16.44], [6.235, 8.488, 22.987], [0.87, 6.952, 20.306], [4.486, 7.085, 22.501], [1.587, 4.556, 15.343], [9.737, 9.919, 24.512], [7.985, 9.607, 22.695], [2.735, 1.863, 24.454], [9.959, 8.536, 20.893], [9.381, 3.202, 20.79], [4.488, 0.574, 24.079], [9.671, 8.426, 17.333], [9.523, 4.833, 19.043], [2.736, 7.113, 24.457], [0.986, 9.606, 22.692], [0.989, 7.086, 22.5], [9.95, 3.99, 13.989], [0.986, 4.356, 22.689], [6.236, 3.24, 22.982], [7.987, 0.572, 24.08], [2.734, 4.672, 24.508], [7.984, 7.087, 22.501], [1.258, 5.081, 19.844], [4.485, 1.836, 22.498], [7.986, 5.823, 24.08], [0.988, 1.835, 22.496], [9.736, 3.239, 22.981], [9.524, 5.927, 20.766], [6.237, 4.668, 24.511], [10.07, 6.845, 18.613], [4.486, 5.823, 24.083], [7.987, 1.835, 22.497], [4.487, 8.385, 16.156], [0.987, 5.822, 24.08], [9.736, 7.11, 24.455], [1.186, 10.147, 20.556], [4.486, 4.357, 22.694], [2.54, 8.302, 20.901], [9.736, 8.489, 22.986], [10.129, 10.275, 16.644], [4.489, 9.609, 22.69], [9.736, 1.859, 24.45], [4.456, 2.817, 18.81], [2.737, 8.489, 22.985], [4.463, 1.678, 20.446], [0.987, 0.574, 24.078], [7.465, 5.31, 14.019], [4.423, 7.586, 19.938], [7.606, 8.071, 13.343], [6.236, 9.917, 24.516], [0.994, 7.779, 16.553], [9.737, 4.67, 24.509], [3.007, 0.338, 20.241], [5.903, 4.38, 18.99], [8.211, 8.746, 18.656], [2.167, 3.484, 19.094], [6.237, 1.857, 24.449], [7.987, 4.357, 22.692], [6.233, 7.108, 24.457], [0.95, 9.428, 13.125], [5.376, 0.561, 13.532], [7.587, 5.637, 16.327], [3.762, 4.596, 15.891], [1.922, 0.649, 14.837], [4.764, 5.713, 19.851], [6.228, 6.229, 13.047], [0.652, 6.078, 12.846], [4.106, 2.438, 15.68], [10.364, 0.891, 19.876], [6.336, 0.717, 19.999], [4.728, 4.802, 14.248], [10.704, 3.257, 18.537], [9.648, 4.857, 16.63], [1.624, 7.04, 14.461], [5.61, 4.776, 17.028], [6.169, 7.567, 15.346], [2.997, 0.417, 12.451], [6.626, 10.117, 17.994], [2.933, 4.586, 17.612], [2.607, 7.206, 18.716], [9.982, 0.787, 14.606], [8.042, 1.898, 20.188], [6.189, 1.346, 14.886]]}, "run_times": ["melt and quench of 2 cells with the learned potential PET-MAD, 64 runs (168 atoms): 3,967 to 7,503 s each on 4 vCPUs (AMD EPYC).", "r²SCAN relaxation, 128 runs (168 atoms): 435 to 2,648 s each on 16 vCPUs (AMD EPYC, Intel Xeon).", "HSE06 single point, 4 runs (168 atoms): 721 to 2,052 s each on 16 vCPUs (AMD EPYC, Intel Xeon)."]}